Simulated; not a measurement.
{"material": "amorphous Si₅₁B₃₂Ge₁₇ oxide", "family": "silicate glasses and oxynitrides", "design": {"base": "Si", "second": "Ge", "second_percent": 17, "third": "B", "third_percent": 32, "fourth": null, "fourth_percent": 0, "nitrogen": 0}, "nominal_atomic_percent": {"B": 11.27, "Ge": 5.99, "O": 64.79, "Si": 17.96}, "method": "One cell of this glass, which learned potentials quenched from the melt and DFT then relaxed. One cell's values scatter about the glass's. Springs kept the hot anions from pairing. So fast a quench leaves more disorder than a real glass has, and the composition may really crystallise or unmix. VASP then calculated the cells in r²SCAN+rVV10 at one k-point, without spin. A learned potential proposes how the ions follow a strain or a field, and directions in which it slides are pinned. That can leave one cell's modulus a fifth too high. The moduli are Voigt's averages, an upper bound. Neighbours are counted within 1.32 times the cation's usual distance to its three nearest anions, and their means are over the cations. The mean bond length averages each kind of bond's median. The formation energy is from the elements' crystals and molecules, with no correction. The electrons' responses are plain r²SCAN's. The spectrum is of independent electrons on a finer mesh, with the empty bands raised by HSE06's shift. Tauc's line is fitted where α is 30,000 to 100,000 per cm, and no gap is given where it ends well below the cells' lowest transitions. The index is at 633 nm, from ε∞ in a finite field, with that spectrum's dispersion.", "check_against_measurements": {"summary": "Against measurements on dense films and bulk glasses of oxides and oxynitrides, this method's mean error, and its root-mean-square error in a change, were: density 1% low and 5% (45 cases); Young's modulus 18% low and 21% (29 cases); index 1% high and 3% (34 cases); dielectric constant κ 3% low and 37% (76 cases); Tauc gap 13% low and 23% (31 cases, and 1 with no value). Over amorphous materials of all sorts, they were 1% high and 2% for 50 bond lengths, and 1% high and 13% for 53 coordination numbers. No formation energy or thermal conductivity was compared.", "properties": {"density": {"bar": "met", "least_change_taken_as_resolved": "12%"}, "Young's modulus": {"bar": "missed, with an error in a change of 21% (23% among films), against a bar of 11% and 64% for predicting no change", "least_change_taken_as_resolved": "26%"}, "refractive index": {"bar": "missed, with an error in a change of 4.1% among films, against a bar of 3.5% and 19% for predicting no change", "least_change_taken_as_resolved": "7%"}, "dielectric constant κ": {"bar": "missed, with an error in a change of 37% (45% among films), against a bar of 15% and 90% for predicting no change", "least_change_taken_as_resolved": "57%"}, "Tauc gap": {"bar": "missed, with an error in a change of 23%, against a bar of 9% and 39% for predicting no change", "least_change_taken_as_resolved": "26%"}, "mean bond length": {"bar": "missed, with an error in a change of 2.7% among films, against a bar of 2% and 22% for predicting no change", "least_change_taken_as_resolved": "4%"}, "mean coordination number": {"bar": "missed, with an error in a change of 13% (15% among films), against a bar of 10% and 69% for predicting no change", "least_change_taken_as_resolved": "17%"}}}, "atoms_in_the_cell": {"B": 10, "Ge": 6, "O": 63, "Si": 18}, "density_g_per_cm3": 2.284, "youngs_modulus_gpa": 43.581, "mean_coordination": 3.706, "mean_bond_length_angstrom": 1.587, "formation_energy_ev_per_atom": -2.57, "bulk_modulus_gpa": 26.574, "shear_modulus_gpa": 17.764, "failures": [], "structure_from_the_learned_potential": {"cubic_cell_side_angstrom": 11.434, "positions_angstrom": {"B": [[5.185, 2.147, 5.029], [4.277, 5.218, 11.372], [9.396, 8.354, 2.783], [0.033, 3.723, 4.693], [2.292, 5.797, 1.376], [1.183, 8.081, 1.672], [4.042, 4.11, 6.026], [1.302, 10.289, 6.054], [9.819, 4.075, 11.369], [9.997, 4.953, 6.337]], "Ge": [[10.769, 9.158, 11.216], [5.337, 3.085, 2.65], [1.757, 1.508, 5.462], [7.028, 4.6, 0.815], [8.816, 7.91, 9.126], [4.461, 2.012, 7.542]], "O": [[5.472, 7.495, 3.187], [8.802, 8.966, 1.792], [2.249, 7.623, 9.816], [9.429, 1.478, 10.322], [10.061, 7.82, 3.652], [2.47, 1.499, 3.863], [5.979, 2.606, 8.435], [10.479, 0.029, 8.196], [7.194, 5.996, 1.871], [5.797, 1.888, 3.839], [0.31, 3.781, 3.362], [8.518, 4.519, 11.388], [9.306, 8.437, 10.72], [2.334, 9.852, 11.259], [2.819, 9.979, 8.684], [3.989, 5.437, 5.699], [1.351, 4.847, 1.195], [4.102, 9.252, 1.727], [5.586, 4.868, 11.284], [3.609, 5.609, 1.069], [8.875, 5.769, 6.365], [3.92, 3.712, 7.309], [6.246, 6.184, 6.881], [4.248, 0.785, 8.793], [1.278, 2.224, 1.546], [7.104, 8.038, 9.065], [10.441, 10.814, 0.154], [4.3, 3.228, 4.998], [4.692, 10.289, 6.93], [6.51, 9.856, 2.555], [3.857, 2.592, 1.864], [8.418, 10.918, 9.626], [4.826, 7.615, 10.323], [10.505, 4.498, 7.526], [7.953, 11.239, 0.801], [9.668, 8.911, 7.979], [5.43, 1.44, 6.136], [6.711, 8.994, 0.088], [9.483, 6.351, 9.07], [3.574, 5.334, 10.185], [3.897, 6.775, 7.993], [10.455, 4.188, 10.16], [0.174, 7.98, 0.713], [5.361, 10.002, 9.474], [4.619, 9.876, 4.239], [10.531, 4.617, 5.141], [4.499, 7.942, 5.825], [0.801, 0.022, 5.586], [2.458, 9.709, 5.647], [8.177, 4.071, 8.729], [10.465, 3.611, 1.047], [7.233, 3.751, 6.33], [6.734, 3.058, 1.576], [1.494, 9.318, 2.179], [0.56, 9.58, 6.987], [0.624, 2.849, 5.552], [7.071, 5.761, 4.479], [2.818, 1.368, 6.797], [1.96, 7.016, 1.937], [5.163, 4.797, 3.016], [8.395, 1.679, 7.757], [0.337, 9.442, 9.591], [2.863, 0.158, 1.679]], "Si": [[2.034, 9.214, 9.829], [3.646, 6.803, 9.553], [6.189, 6.036, 3.159], [4.049, 9.476, 5.694], [10.913, 9.909, 8.096], [7.351, 5.359, 6.008], [2.609, 1.636, 2.274], [4.684, 6.569, 6.616], [7.373, 3.005, 7.804], [7.448, 9.769, 1.279], [9.141, 0.757, 8.818], [4.298, 10.666, 8.452], [9.627, 4.763, 8.877], [0.476, 3.616, 1.777], [6.019, 8.681, 10.097], [2.736, 10.041, 1.4], [9.028, 0.066, 11.068], [5.152, 9.066, 2.955]]}}, "structure_relaxed_by_dft": {"cubic_cell_side_angstrom": 11.437, "positions_angstrom": {"B": [[5.186, 2.143, 5.035], [4.295, 5.218, 11.37], [9.428, 8.359, 2.777], [0.046, 3.731, 4.697], [2.312, 5.801, 1.381], [1.187, 8.085, 1.68], [4.03, 4.111, 6.03], [1.301, 10.296, 6.05], [9.832, 4.086, 11.379], [10.002, 4.959, 6.337]], "Ge": [[10.774, 9.155, 11.217], [5.333, 3.087, 2.645], [1.761, 1.505, 5.455], [7.039, 4.607, 0.816], [8.807, 7.915, 9.127], [4.456, 2.012, 7.552]], "O": [[5.468, 7.5, 3.191], [8.802, 8.969, 1.805], [2.241, 7.617, 9.813], [9.413, 1.477, 10.32], [10.116, 7.824, 3.626], [2.474, 1.473, 3.856], [5.975, 2.613, 8.437], [10.481, 0.025, 8.204], [7.191, 6.009, 1.87], [5.798, 1.892, 3.839], [0.336, 3.789, 3.37], [8.529, 4.531, 11.394], [9.306, 8.435, 10.723], [2.32, 9.833, 11.266], [2.818, 9.98, 8.692], [3.971, 5.441, 5.704], [1.377, 4.842, 1.211], [4.097, 9.252, 1.725], [5.608, 4.873, 11.273], [3.63, 5.614, 1.063], [8.87, 5.767, 6.366], [3.913, 3.714, 7.316], [6.238, 6.179, 6.876], [4.234, 0.786, 8.806], [1.27, 2.221, 1.549], [7.092, 8.048, 9.071], [10.441, 10.815, 0.139], [4.298, 3.231, 4.999], [4.698, 10.29, 6.943], [6.504, 9.862, 2.558], [3.851, 2.597, 1.868], [8.414, 10.908, 9.622], [4.816, 7.62, 10.338], [10.508, 4.511, 7.529], [7.955, 11.24, 0.804], [9.671, 8.907, 7.977], [5.437, 1.443, 6.146], [6.718, 8.988, 0.096], [9.462, 6.35, 9.075], [3.584, 5.332, 10.184], [3.904, 6.791, 7.998], [10.465, 4.194, 10.164], [0.167, 7.983, 0.728], [5.352, 10.009, 9.496], [4.617, 9.881, 4.241], [10.534, 4.621, 5.139], [4.497, 7.949, 5.827], [0.792, 0.027, 5.58], [2.465, 9.727, 5.653], [8.188, 4.054, 8.731], [10.479, 3.631, 1.056], [7.23, 3.751, 6.332], [6.74, 3.063, 1.58], [1.491, 9.329, 2.188], [0.56, 9.584, 6.985], [0.642, 2.857, 5.561], [7.068, 5.76, 4.475], [2.834, 1.357, 6.778], [1.974, 7.025, 1.93], [5.159, 4.799, 3.015], [8.384, 1.664, 7.752], [0.334, 9.437, 9.588], [2.868, 0.16, 1.657]], "Si": [[2.03, 9.208, 9.828], [3.644, 6.801, 9.556], [6.184, 6.042, 3.159], [4.052, 9.485, 5.7], [10.915, 9.908, 8.091], [7.348, 5.358, 6.005], [2.605, 1.631, 2.265], [4.678, 6.575, 6.615], [7.371, 2.999, 7.804], [7.451, 9.769, 1.288], [9.139, 0.752, 8.816], [4.296, 10.669, 8.463], [9.63, 4.764, 8.885], [0.487, 3.624, 1.784], [6.011, 8.684, 10.113], [2.731, 10.044, 1.399], [9.022, 0.06, 11.065], [5.145, 9.07, 2.955]]}}, "run_times": ["melt and quench on the learned potential PET-MAD-S 1.6, 6 runs (97 to 102 atoms): 7,337 to 10,898 s each on 4 vCPUs (AMD EPYC).", "r²SCAN+rVV10 relaxation in VASP, 6 runs (97 to 102 atoms): 442 to 2,514 s each on 16 vCPUs (AMD EPYC, Intel Xeon).", "r²SCAN response to a field in VASP, 4 runs (97 to 102 atoms): 820 to 3,049 s each on 16 vCPUs (AMD EPYC, Intel Xeon).", "r²SCAN response to a field in VASP (again, by damped steps, as the Born charges had missed their sum rule), 2 runs (102 atoms): 1,590 to 2,656 s each on 16 vCPUs (AMD EPYC, Intel Xeon).", "r²SCAN+rVV10 force constants in VASP, 4 runs (97 to 102 atoms): 821 to 1,129 s each on 16 vCPUs (AMD EPYC, Intel Xeon).", "r²SCAN+rVV10 elastic constants in VASP, 6 runs (97 to 102 atoms): 1,428 to 2,174 s each on 16 vCPUs (AMD EPYC, Intel Xeon).", "HSE06 levels in VASP, 4 runs (97 to 102 atoms): 151 to 210 s each on 16 vCPUs (AMD EPYC, Intel Xeon).", "r²SCAN optical spectrum in VASP, 4 runs (97 to 102 atoms): 402 to 660 s each on 16 vCPUs (AMD EPYC, Intel Xeon)."]}